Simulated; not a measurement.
{"formula": "GdBe3As3", "space_group": "R-3", "property": "refractive index and optical absorption", "method": {"name": "r²SCAN by independent particles, moved to HSE06's gap, without excitons, local fields, phonons or spin–orbit coupling", "program": "dft", "known_error": "We have no test on magnets, and in our tests on 54 other crystals with direct gaps over 1.2 eV, it missed the refractive index measured below the gap by 3% on average."}, "notes": ["In a magnet one shift for all transitions is crude, and those within an ion's own shell, which colour many such crystals, are missing. r²SCAN misplaces the f levels of Gd, so the transitions from or to them are unreliable.", "The remaining notes are on the crystal's structure and ground state.", "r²SCAN can choose the wrong magnetic order, or give one to a crystal that really has none."], "caution": "The crystal's structure or ground state is in some doubt; see the notes after the results.", "structure": {"cell": {"a": 6.635, "c": 19.994}, "sites": [["Gd", "6c", 0, 0, 0.1663], ["Be", "18f", 0.0011, 0.3307, 0.9584], ["As", "18f", 0.0007, 0.3286, 0.4083]], "relaxed_in": "r²SCAN", "starting_structure": "a guess, made by putting other elements into another crystal's structure, and relaxing or resizing it with learned potentials"}, "values": {"refractive_index_at_long_wavelengths": 3.41, "electronic_permittivity": 11.6, "refractive_index_at_589_nm": 4.46, "refractive_index_at_589_nm_by_polarisation": {"across c": 4.17, "along c": 5.03}, "birefringence_at_long_wavelengths": 0.34, "birefringence_at_589_nm": 0.863, "abbe_number": null, "onset_of_direct_absorption_at_1_per_μm_eV": 1.55, "onset_above_band_gap_eV": 0.94, "onset_of_direct_absorption_at_10_per_μm_eV": 1.96, "direct_absorption_at_589_nm_per_μm": 28, "efficiency_of_an_ideal_solar_cell_0.5_μm_thick_by_direct_absorption_percent": 8.6}, "ground_state": {"method": "r²SCAN", "program": "dft", "energy_above_hull_meV_per_atom": 0, "magnetic_order": "antiferromagnetic"}, "notes_on_the_results": {"notes": ["Every transition is moved up by 0.24 eV, which makes the least direct gap 1.39 eV, as in HSE06. The band gap in HSE06 is 0.62 eV, and without phonons nothing is absorbed between the two.", "The transition across r²SCAN's least direct gap is weak: its Kane energy 2|p|²/m is 0.51 eV, as a mean over polarisations (0.77 across c and 0.00 along c). That is summed over the 2 transitions within about 0.03 eV of the lowest. The first transition at that point whose mean Kane energy is 1 eV or more lies 0.18 eV higher.", "The polarisations' onsets lie close together: their spread, from where one reaches 1 per μm to where all do, is 0.07 eV.", "Up to 8 eV, the mean ε₂, smoothed by 0.1 eV, has peaks of 12 at 2.3 eV, 13 at 5.0 eV and 12 at 6.2 eV.", "Light of 589 nm lies above the direct gap, so the index there is the real part of a complex one, which we haven't tested and which can change fast with the wavelength. The mean index doesn't rise from 656 nm to 486, where it is 4.37 and 3.42, so it has no Abbe number.", "Sunlight (AM1.5G) offers 61.6 mA/cm² above the band gap of 0.62 eV, of which a film 500 nm thick on a mirror, with no reflection at its front, absorbs 28.6 by direct transitions. With only the radiative loss of a perfect absorber with that gap, a film's efficiency would be 8.6%. With so indirect a gap a real film also absorbs with a phonon's help, as silicon does, and could be far more efficient.", "The onsets share the error of HSE06's gap. In our tests on 27 semiconductors to which it gave under 1 eV, HSE06 missed the measured gap by 0.2 eV on average.", "The remaining notes are on the crystal's structure and ground state.", "In r²SCAN, a gap as narrow as this crystal's is often half the real one, or less."]}, "run_times": {"this_property": ["HSE06 single point with band energies (28 atoms, 16 k-points, bands at 2 k-points, spin-polarised): 89 s on 16 vCPUs (Intel Xeon).", "HSE06 single point with band energies (28 atoms, 16 k-points, bands at 2 k-points, spin-polarised): 47 s on 32 vCPUs (Intel Xeon).", "PBEsol+U single point, 2 runs (28 atoms, 16 k-points, spin-polarised): 16 s each on 4 vCPUs (Intel Xeon).", "PBEsol+U search for the lowest filling of the orbitals (28 atoms, 16 k-points, spin-polarised, light settings): 1.9 min on 4 vCPUs (Intel Xeon).", "r²SCAN single point with independent-particle optics (28 atoms, 98 k-points, 286 bands, k·p interpolation between the k-points, spin-polarised): 70 s on 16 vCPUs (AMD EPYC).", "r²SCAN single point with independent-particle optics (28 atoms, 98 k-points, 1 k-point for the optics, 86 empty bands, spin-polarised): 57 s on 16 vCPUs (Intel Xeon).", "Together these used 92 vCPU-minutes."]}}